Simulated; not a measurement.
{"material": "amorphous As₂₉Te₇₁", "nominal_atomic_percent": {"As": 29.0, "Te": 71.0}, "how_its_cells_were_made": "A learned potential (a NEP) cooled 6 melts of about 100 atoms (starting temperature 1200 K) at 0.7 K/ps, under 0.3 GPa, and another, PET-MAD, annealed them. VASP, in r²SCAN+rVV10 without spin, then relaxed each glass's atoms and volume at 0 K. The melts were cooled under a load, which was chosen to bring six trial glasses near their measured densities. So fast a quench leaves more disorder than a real glass has, and the composition may really crystallise or unmix.", "cell": "Number 5 of 6. One cell's values scatter about the glass's.", "atoms_in_the_cell": {"As": 28, "Te": 69}, "structure": {"method": "A learned potential's quench, last relaxed in r²SCAN+rVV10 by our DFT code.", "cubic_cell_side_angstrom": 14.935, "positions_angstrom": {"As": [[14.01, 10.67, 3.58], [11.84, 8.8, 0.89], [2.44, 9.06, 2.28], [2.07, 12.39, 10.22], [11.8, 5.53, 6.5], [7.12, 13.7, 3.77], [6.4, 2.49, 2.37], [2.9, 3.9, 4.08], [13.38, 0.29, 7.57], [8.31, 4.3, 7.47], [6.89, 4.3, 3.99], [13.35, 11.9, 9.74], [3.02, 3.0, 8.14], [8.74, 3.21, 5.27], [7.64, 9.56, 11.7], [13.38, 0.39, 13.38], [7.62, 7.43, 4.96], [9.54, 6.41, 7.15], [7.41, 0.79, 7.24], [9.54, 0.47, 8.52], [1.6, 0.95, 8.41], [0.15, 9.69, 1.52], [0.19, 12.83, 3.01], [7.54, 2.68, 13.96], [6.07, 0.46, 9.3], [6.66, 10.53, 13.8], [11.91, 8.3, 9.95], [2.04, 9.21, 4.74]], "Te": [[13.26, 3.41, 11.22], [12.63, 14.48, 9.97], [8.98, 3.92, 0.82], [10.92, 13.4, 4.67], [10.11, 5.8, 14.01], [3.8, 14.16, 7.87], [0.08, 0.59, 0.54], [3.52, 10.14, 10.3], [5.52, 4.35, 13.71], [10.76, 9.73, 13.61], [14.12, 2.6, 4.31], [5.19, 2.91, 9.59], [2.86, 7.0, 7.88], [1.77, 1.5, 4.01], [3.73, 7.21, 5.06], [12.7, 3.89, 14.11], [7.56, 7.34, 14.37], [1.69, 0.39, 10.98], [2.65, 6.41, 14.47], [11.29, 1.5, 14.52], [1.28, 8.55, 13.28], [0.99, 2.94, 12.03], [0.48, 12.07, 8.16], [3.4, 10.39, 13.1], [9.69, 13.58, 13.6], [6.24, 10.43, 2.7], [6.57, 11.17, 9.86], [10.11, 10.41, 7.65], [9.13, 0.21, 2.95], [5.73, 7.72, 2.86], [0.63, 12.15, 0.53], [7.4, 13.27, 6.36], [6.74, 8.92, 6.97], [3.46, 0.4, 14.85], [2.71, 13.45, 5.38], [13.89, 6.66, 9.3], [4.98, 3.83, 5.74], [10.35, 3.03, 8.62], [9.23, 9.35, 4.12], [0.07, 11.68, 11.86], [12.31, 11.76, 6.71], [14.13, 2.73, 8.29], [10.72, 4.65, 4.27], [8.83, 3.3, 11.72], [9.81, 6.71, 9.77], [4.23, 3.91, 1.83], [12.39, 12.87, 13.35], [11.07, 0.85, 6.21], [11.76, 11.06, 2.24], [14.91, 4.95, 5.53], [14.6, 6.66, 3.24], [0.49, 5.34, 0.94], [13.24, 14.63, 2.52], [12.26, 8.02, 5.73], [5.91, 12.83, 12.71], [3.66, 11.3, 1.66], [5.64, 7.0, 8.56], [4.18, 2.06, 12.74], [5.84, 14.0, 0.33], [8.11, 0.68, 11.14], [2.12, 4.88, 9.76], [9.77, 7.59, 1.97], [12.43, 7.7, 12.46], [9.26, 12.14, 9.7], [8.68, 11.61, 0.37], [6.22, 7.33, 11.94], [3.77, 10.9, 5.79], [14.66, 8.24, 7.16], [5.17, 0.56, 3.7]]}}, "density": {"method": "The volume that VASP's r²SCAN+rVV10 gave after the learned potential's quench.", "known_error": "It was about 4% under the measured density in 32 chalcogenide glasses and films.", "g_per_cm3": 5.43}, "thermal_conductivity": {"method": "Calculated by the harmonic theory of Allen and Feldman, in r²SCAN+rVV10 without spin, by our plane-wave PAW DFT code. That relaxed the cell's atoms again at its volume, to 0.003 eV/Å, and found its force constants by perturbation theory, at 300 eV and Γ. They were interpolated to 4×4×4 wavevectors, with the long-ranged forces of the Born charges. A mode's diffusivity sums its couplings to the others by the heat flux, and we gave that sum's delta function a Gaussian's standard deviation of 0.29 meV, which is four spacings of the lower half of the modes. The modes have Bose–Einstein statistics, and the structure is frozen at every temperature. Anharmonicity, the long free paths of sound waves, any electrons' heat and a film's interfaces are left out.", "known_error": "It usually reads low, and it failed its check on changes. For about 35 chalcogenide glasses and films at room temperature, it gave a median of about 0.75 of the measured value, and 0.6 to 1.15 for eight in ten. Most bulk selenides read about 0.7, as did Ge₂Sb₂Te₅, the best-measured film, while one laboratory's films and two Te-rich glasses mostly read high. It followed the changes among bulk Ge–Ga–Se glasses, but among like tellurides it did worse than assuming none. Other temperatures are unchecked, and many such glasses soften or crystallise below 600 K.", "at_300_k_w_per_m_k": 0.135, "along_x_y_and_z_at_300_k_w_per_m_k": [0.155, 0.122, 0.127], "by_temperature_w_per_m_k": {"100 K": 0.128, "150 K": 0.132, "200 K": 0.134, "250 K": 0.134, "300 K": 0.135, "400 K": 0.135, "500 K": 0.135, "600 K": 0.135}}, "dielectric_response": {"method": "Perturbation theory in r²SCAN+rVV10 by our DFT code, on one shifted k-point, with the ions' part from the harmonic modes at Γ. One soft mode can dominate that part in a cell.", "known_error": "These weren't checked against measurements, and defect levels in a quenched cell's gap can inflate them. In 99 chalcogenide cells the electronic constant was a median 6% above that of a method in VASP, and the static one 9%. In this cell, the program warned that the k-points may be too few for this response.", "electronic_dielectric_constant": 16.8, "static_dielectric_constant": 43.5, "mean_born_charges_e": {"As": 0.93, "Te": -0.38}}, "run_times": ["r²SCAN+rVV10 relaxation, perturbation theory with a field and Allen–Feldman sums in our DFT code (97 atoms): 1,289 s on 16 vCPUs (AMD EPYC)."]}